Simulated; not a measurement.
{"formula": "Ca2PbUS6", "space_group": "R3", "property": "orbital make-up of the electronic states", "method": {"name": "r²SCAN+rVV10, with Löwdin's projections of the states", "program": "our DFT code", "known_error": "In our tests on 61 crystals, our DFT code and VASP agreed within 0.05 eV on a centre and 1 point on a share nine times in ten, but another choice of orbitals often changes a share by 10 to 60% of itself, and typically moves a centre by 0.1 eV, or by 0.3 for an early metal's d and 0.7 for a metal's p."}, "notes": ["Our DFT code projects the states on free atoms' orbitals, made orthogonal by Löwdin's method, and our own script averages over energy, so counts and shares are approximate.", "A shell's centre is the mean energy of the middle 80% of its filled states, over all its element's atoms, and its marks are the means around their 10% and 90% points. Its count includes its share of the bonds, so a formally empty shell has one too.", "Energies are from the valence-band top, and states are counted down to −12 eV, or −17 for Pb 6s, Pb 6p, U 6d and S 3p. A shell may have gaps between its marks, so its centre is a mean and needn't be a level. Weight in a distant band can pull a mark far out, and the centre too.", "In reality the 5f states of U are much changed by spin–orbit coupling and by correlation, which are left out, so their figures are only a rough guide.", "The shares of the highest filled and the lowest empty state are means over any states that are degenerate with them. Those within 0.3 eV can differ, since a flatter band nearby can outweigh that state.", "The rest of the states lies in shells that aren't named, such as most elements' outer s, or in no orbital, as between the atoms. Most metals' empty p shells aren't projected on, so their neighbours' counts and shares take in part of that weight.", "The empty d shell of Ca is projected on for the shares, and not for the counts.", "The d shells of Ca and U are wide enough to take in part of the neighbours' states, so their weight in the filled states can be too high.", "These states are calculated without spin–orbit coupling, which would split Pb 6p.", "The remaining notes are on the crystal's structure and ground state.", "Without spin–orbit coupling, the gap in r²SCAN+rVV10 of a compound of Pb, Bi or Po can be far wider than the real one, as it is in PbTe and Bi₂Te₃.", "With spin–orbit coupling a gap in r²SCAN+rVV10 is usually too narrow, so it needn't be nearer the real one than the gap without."], "structure": {"cell": {"a": 6.976, "c": 18.563}, "sites": [["Ca", "3a", 0, 0, 0], ["Ca", "3a", 0, 0, 0.4857], ["Pb", "3a", 0, 0, 0.2004], ["U", "3a", 0, 0, 0.686], ["S", "9b", 0.0078, 0.7178, 0.5988], ["S", "9b", 0.0106, 0.3739, 0.4263]], "relaxed_in": "r²SCAN+rVV10", "starting_structure": "a calculated one from the Alexandria database"}, "values": {"filled_shells": {"Pb 6s": {"electrons_per_atom": 1.9, "centre_eV": -6.81, "lower_mark_eV": -9.9, "upper_mark_eV": -0.9}, "Pb 6p": {"electrons_per_atom": 1.5, "centre_eV": null, "lower_mark_eV": null, "upper_mark_eV": -1.8}, "U 6d": {"electrons_per_atom": 2.9, "centre_eV": null, "lower_mark_eV": null, "upper_mark_eV": -1.9}, "U 5f": {"electrons_per_atom": 2.8, "centre_eV": -1.58, "lower_mark_eV": -2.6, "upper_mark_eV": -0.7}, "S 3p": {"electrons_per_atom": 4.7, "centre_eV": -2.09, "lower_mark_eV": -3.5, "upper_mark_eV": -0.9}}, "shares_within_0.3_eV_of_the_valence_band_top_percent": {"S 3p": 65, "U 5f": 15, "Pb 6s": 12, "Ca 3d": 2, "U 6d": 1, "Pb 6p": 1, "the rest": 4}, "shares_within_0.3_eV_of_the_conduction_band_bottom_percent": {"U 5f": 96, "S 3p": 2, "Pb 6p": 1, "Ca 3d": 1, "the rest": 1}, "shares_of_the_highest_filled_state_percent": {"S 3p": 73, "Pb 6s": 14, "U 5f": 4, "Ca 3d": 1, "the rest": 8}, "shares_of_the_lowest_empty_state_percent": {"U 5f": 98, "Ca 3d": 1}}, "ground_state": {"method": "r²SCAN+rVV10", "program": "our DFT code", "energy_above_hull_meV_per_atom": 109, "magnetic_order": "none"}, "notes_on_the_results": {"notes": ["Part of Pb 6p lies far down, among the s bands, which pull its lower mark down to −11.8 eV, and can pull its centre too, which comes out at −4.30 eV, so neither is given as a value.", "Part of U 6d lies far down, among the s bands, which pull its lower mark down to −12.1 eV, and can pull its centre too, which comes out at −4.77 eV, so neither is given as a value."]}, "run_times": {"this_property": ["Our DFT code, r²SCAN+rVV10 single point with density of states, 2 runs (10 atoms, 5×5×5 k-mesh, 10×10×10 k-mesh for the density of states): 56 to 71 s each on 16 vCPUs (Intel Xeon).", "Of these, the runs added for the analysis of the shells (methods run: r²SCAN+rVV10) used 15 vCPU-minutes.", "Of these, the runs added for the analysis of the band edges (methods run: r²SCAN+rVV10) used 19 vCPU-minutes.", "A calculation may also rest on runs that weren't added for it."]}}